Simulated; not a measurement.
{"formula": "MnCu7", "space_group": "Fm-3m", "property": "dilute substitutional solute", "of": {"solute": "La"}, "method": {"name": "r²SCAN supercell, relaxed in a fixed cell and corrected for its strain", "program": "dft", "known_error": "In pure non-magnetic metals, plain r²SCAN missed 22 measured heats of solution by 0.13 eV on average and up to 0.5, 32 changes of volume by 0.6 Å³ and up to 3.8, with transition metals' the worst, and 18 bindings with a vacancy by 0.07 eV and up to 0.2, and all three heats at saturation were 0.3 to 0.7 eV too high; no compound was checked; no magnet was checked in this functional."}, "notes": ["One atom of La took the place of one of Cu or Mn in an antiferromagnetic supercell of 64 atoms that repeats every 10.2 Å, and the atoms were relaxed in the fixed cell. Each of four unlike sites was calculated.", "No site between the atoms was calculated. Each relaxation kept its starting symmetry, so a lower form with less would have been missed. Zero-point motion and the entropy of vibrations are left out.", "An element's sites are numbered in the order in which the structure lists them.", "The remaining notes are on the crystal's structure and ground state.", "r²SCAN can give a metal moments that are too large, or that the real one lacks, and can choose the wrong order."], "caution": "The crystal's structure or ground state is in some doubt; see the notes after the results.", "values": {"replaces": "Cu", "site": ["Cu", "4b", 0.5, 0.5, 0.5], "heat_of_solution_from_its_element_eV": 1.92, "chemical_potential_of_the_replaced_atom_for_that_heat_from_its_element_eV": 0.0, "heat_of_solution_at_saturation_eV": 3.0, "change_of_volume_Å3_per_solute_atom": 24.8}, "structure": {"cell": {"a": 7.248}, "sites": [["Mn", "4a", 0, 0, 0], ["Cu", "4b", 0.5, 0.5, 0.5], ["Cu", "24d", 0, 0.25, 0.25]], "relaxed_in": "r²SCAN", "starting_structure": "an ordered model of a disordered alloy, made by putting other elements into a structure from the Materials Project or the Crystallography Open Database and relaxing it with the learned potential PET-OMat"}, "ground_state": {"method": "r²SCAN", "program": "dft", "energy_above_hull_meV_per_atom": 37, "magnetic_order": "antiferromagnetic"}, "notes_on_the_results": {"notes": ["Its heat of solution on Cu1 is 1.92 eV, counted from double hcp La (space group P6_3/mmc). That is for the growth of the host that favours the solute most, with a chemical potential, counted from the element at 0 K, of 0.00 eV for Cu, in equilibrium with solid MnCu₄ (structure by analogy). It would be 2.21 eV on Mn, 2.22 eV on Cu2 and 2.23 eV on Cu2, in the growth that favours each. At saturation the heat on Cu1 is 3.00 eV, with chemical potentials, counted from the elements at 0 K, of −1.08 eV for La and 0.00 eV for Cu, in equilibrium with solid MnCu₄ (structure by analogy) and solid LaCu₁₃ from the Materials Project. That heat depends on how stable solid MnCu₄ really is, for which only a predicted structure was used. The higher that is, the less dissolves. The host lies 37 meV per atom above its competing phases, which set the chemical potentials. Its own atoms' are on average that much higher, and one element's may be several times that, which would shift the heats.", "Relaxing moves the nearest atoms: 12 Cu by 0.17 Å outwards on average. By the cell's stress and the host's bulk modulus, each atom of La would swell the crystal by 24.8 Å³, or 208% of a mean atom's volume. For the fixed cell's strain, 0.24 eV has been taken off its energy there. For so large a misfit, larger cells changed the heats by up to 0.2 eV in our tests. The La itself has next to no moment. The cell has a net moment of 0.12 μB.", "The remaining notes are on the crystal's structure and ground state.", "In its magnetic order, a distortion strains the crystal by up to 0.5%, which is averaged out in the structure that is given."]}, "run_times": {"this_property": ["Choice of a supercell: 2 s on 16 vCPUs (AMD EPYC).", "r²SCAN single point, 6 runs (spin-polarised): from 27 s (16 atoms, 800 k-points) to 4.6 min (64 atoms, 200 k-points) on 16 vCPUs (AMD EPYC), summing to 13 min.", "r²SCAN single point (64 atoms, 200 k-points, spin-polarised): 7.2 min on 32 vCPUs (AMD EPYC).", "r²SCAN relaxation in a fixed cell, 8 runs (64 atoms, 3×3×3 k-mesh, spin-polarised): from 74 s (4 steps) to 5.5 min (5 steps) on 16 vCPUs (AMD EPYC), summing to 18 min.", "Together these used 12 vCPU-hours.", "Its runs, timed or not, include those on the perfect crystal, but not any shared ones behind its elements' energies and its competing phases."]}}